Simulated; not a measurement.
{"formula": "Ca8InN4", "space_group": "I4/m", "property": "magnetic moments under pressure", "method": {"name": "r²SCAN, from cells of slightly less and more volume with the shape and atoms relaxed, at 0 K", "program": "dft", "known_error": "In our tests of r²SCAN on three strongly magnetic metals, the net moment's fall with pressure was within 12% of the measured one in two of them, but three times too small in YFe₂, and in 29 crystals whose d ln m/d ln V was 1 or more, another meta-GGA found no magnetic order in half, and typically differed by a factor of two in the rest."}, "notes": ["The remaining notes are on the crystal's structure and ground state.", "r²SCAN can give a metal moments that are too large, or that the real one lacks, and can choose the wrong order."], "caution": "Some of these results are doubtful; see the notes after them.", "structure": {"cell": {"a": 12.377, "c": 3.646}, "sites": [["Ca", "8h", 0.0416, 0.3317, 0], ["Ca", "8h", 0.3043, 0.3479, 0], ["In", "2a", 0, 0, 0], ["N", "8h", 0.155, 0.6658, 0]], "relaxed_in": "r²SCAN", "starting_structure": "a calculated one from the Alexandria database"}, "values": {"log_moment_slope_with_log_volume": null, "hydrostatic_bulk_modulus_GPa": 50.8}, "ground_state": {"method": "r²SCAN", "program": "dft", "energy_above_hull_meV_per_atom": 31, "magnetic_order": "ferromagnetic"}, "notes_on_the_results": {"notes": ["With 2% less and more volume (steps of 0.02 in ln V), and the shape and atoms relaxed, in the same magnetic order, the pressure changes by +1.03 and −1.00 GPa, which is a bulk modulus of 50.8 GPa. Each 1% of volume changes a by 0.43% and c by 0.15%.", "The integral of the spin density's size, which is 0.08 μB per atom, changes by −14.12% when squeezed and by +6.98% when stretched. Those make no single slope, as where the spin state changes. The squeezed side alone gives a d ln m/d ln V of 7.06 and the stretched side 3.49, and neither counts as a result.", "Its elastic constants didn't settle whether the structure is mechanically stable, and these results are for it with its symmetry kept."]}, "run_times": {"this_property": ["r²SCAN relaxation in a fixed cell, 7 runs (13 atoms, 324 k-points, spin-polarised): from 21 s (2 steps) to 54 s (4 steps) on 16 vCPUs (AMD EPYC), summing to 4.1 min."]}}